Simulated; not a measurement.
{"series": "on hydroxylated anatase TiO₂(001), with 4.7 terminal OH per nm²: SiH₂L₂ binds at O–H and loses L as HL", "what_changes": "the ligand L", "about": "These values are gathered from the members' own records, and the series may have further members that aren't given here. A pair of members is compared in the methods that have both. The methods disagree on it if two put it in opposite orders, each by more than any stated margin, and it's otherwise too close to tell if one is within that margin. Signs are counted likewise. A percentage is null where the mean size is within the margin. Agreement between methods doesn't show that they're right.", "quantities": [{"quantity": "the largest rise on the whole way from the reactants to the products, any desorption included, in eV", "methods_and_checks": ["Plane-wave PAW DFT on slabs in the DFT code, with no zero-point terms. A learned potential proposed the structures, r²SCAN+rVV10 converged them, and any other method is a single point on those. This sort of step missed our check against measurements. Against 4 measured apparent activation energies, of silanes with silica's OH and of water with Al–CH₃, with zero-point terms added, r²SCAN+rVV10 was off by 0.27 eV on average (31% of their mean size), and too low in 2. On the same structures the error was 0.26 eV (30%) in HSE06-D3(BJ), 0.28 eV (33%) in rev-vdW-DF2, 0.48 eV (56%) in RPBE. Of 5 differences over 0.3 eV between those cases, r²SCAN+rVV10 had the right sign in 3, and was off by 0.45 eV (55%) on average. One reference was measured in supercritical CO₂, and one is our slope through two measured rates. No barrier of a metal precursor, or on a nitride, was checked. As a rough test of energies, one molecule's ligand exchanges in r²SCAN+rVV10 released this share of a whole cycle's measured heat, which includes the film's condensation: 72% for Al₂O₃. RPBE has no dispersion term, so can put a state that dispersion binds, as it does a large adsorbed molecule, far too high. The methods' agreement is therefore also counted without it."], "members": [{"member": "Cl", "note": "Its own record lists a doubt. ", "r²SCAN+rVV10": 0.65, "HSE06-D3(BJ)": 0.65, "rev-vdW-DF2": 0.58, "RPBE": 0.85, "ωB97M-V": 0.57}, {"member": "NEt₂", "note": "Its own record lists a doubt. Its path starts with one bond already parted, for which no saddle was located.", "r²SCAN+rVV10": 0.46, "HSE06-D3(BJ)": 0.46, "rev-vdW-DF2": 0.38, "RPBE": 0.18}], "agreement": {"margin": 0.03, "all methods but RPBE": {"on_each_member's_sign": {"agree": 2, "disagree": 0}, "on_each_pair's_order": {"agree": 1, "disagree": 0}}, "all methods": {"on_each_member's_sign": {"agree": 2, "disagree": 0}, "on_each_pair's_order": {"agree": 1, "disagree": 0}}, "HSE06-D3(BJ) against r²SCAN+rVV10": {"on_each_member's_sign": {"agree": 2, "disagree": 0}, "on_each_pair's_order": {"agree": 1, "disagree": 0}, "mean_difference": 0.0, "mean_absolute_difference_as_percent_of_the_mean_size": 0.0, "mean_absolute_difference_in_changes_between_members_as_percent_of_their_mean_size": 0.0}, "rev-vdW-DF2 against r²SCAN+rVV10": {"on_each_member's_sign": {"agree": 2, "disagree": 0}, "on_each_pair's_order": {"agree": 1, "disagree": 0}, "mean_difference": -0.075, "mean_absolute_difference_as_percent_of_the_mean_size": 13.5, "mean_absolute_difference_in_changes_between_members_as_percent_of_their_mean_size": 5.3}, "RPBE against r²SCAN+rVV10": {"on_each_member's_sign": {"agree": 2, "disagree": 0}, "on_each_pair's_order": {"agree": 1, "disagree": 0}, "mean_difference": -0.04, "mean_absolute_difference_as_percent_of_the_mean_size": 43.2, "mean_absolute_difference_in_changes_between_members_as_percent_of_their_mean_size": 252.6}}}, {"quantity": "the reaction energy, in eV", "methods_and_checks": ["Plane-wave PAW DFT on slabs in the DFT code, with no zero-point terms. A learned potential proposed the structures, r²SCAN+rVV10 converged them, and any other method is a single point on those. This sort of step missed our check against measurements. Against 4 measured apparent activation energies, of silanes with silica's OH and of water with Al–CH₃, with zero-point terms added, r²SCAN+rVV10 was off by 0.27 eV on average (31% of their mean size), and too low in 2. On the same structures the error was 0.26 eV (30%) in HSE06-D3(BJ), 0.28 eV (33%) in rev-vdW-DF2, 0.48 eV (56%) in RPBE. Of 5 differences over 0.3 eV between those cases, r²SCAN+rVV10 had the right sign in 3, and was off by 0.45 eV (55%) on average. One reference was measured in supercritical CO₂, and one is our slope through two measured rates. No barrier of a metal precursor, or on a nitride, was checked. As a rough test of energies, one molecule's ligand exchanges in r²SCAN+rVV10 released this share of a whole cycle's measured heat, which includes the film's condensation: 72% for Al₂O₃. RPBE has no dispersion term, so can put a state that dispersion binds, as it does a large adsorbed molecule, far too high. The methods' agreement is therefore also counted without it."], "members": [{"member": "Cl", "note": "Its own record lists a doubt. ", "r²SCAN+rVV10": -0.3, "HSE06-D3(BJ)": -0.39, "rev-vdW-DF2": -0.27, "RPBE": 0.05, "ωB97M-V": -0.35}, {"member": "NEt₂", "note": "Its own record lists a doubt.", "r²SCAN+rVV10": -1.09, "HSE06-D3(BJ)": -1.22, "rev-vdW-DF2": -0.99, "RPBE": -0.57}], "agreement": {"margin": 0.03, "all methods but RPBE": {"on_each_member's_sign": {"agree": 2, "disagree": 0}, "on_each_pair's_order": {"agree": 1, "disagree": 0}}, "all methods": {"on_each_member's_sign": {"agree": 1, "disagree": 1}, "on_each_pair's_order": {"agree": 1, "disagree": 0}}, "HSE06-D3(BJ) against r²SCAN+rVV10": {"on_each_member's_sign": {"agree": 2, "disagree": 0}, "on_each_pair's_order": {"agree": 1, "disagree": 0}, "mean_difference": -0.11, "mean_absolute_difference_as_percent_of_the_mean_size": 15.8, "mean_absolute_difference_in_changes_between_members_as_percent_of_their_mean_size": 5.1}, "rev-vdW-DF2 against r²SCAN+rVV10": {"on_each_member's_sign": {"agree": 2, "disagree": 0}, "on_each_pair's_order": {"agree": 1, "disagree": 0}, "mean_difference": 0.065, "mean_absolute_difference_as_percent_of_the_mean_size": 9.4, "mean_absolute_difference_in_changes_between_members_as_percent_of_their_mean_size": 8.9}, "RPBE against r²SCAN+rVV10": {"on_each_member's_sign": {"agree": 1, "disagree": 1}, "on_each_pair's_order": {"agree": 1, "disagree": 0}, "mean_difference": 0.435, "mean_absolute_difference_as_percent_of_the_mean_size": 62.6, "mean_absolute_difference_in_changes_between_members_as_percent_of_their_mean_size": 21.5}}}]}